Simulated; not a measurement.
{"formula": "Zn2PdO4", "space_group": "P4_122", "property": "effective masses", "method": {"name": "r²SCAN without spin–orbit coupling or phonons, as the bare bands' conductivity masses, averaged over each edge's carriers at 300 K", "program": "The DFT code and BoltzTraP2 26.3.1"}, "notes": ["A carrier's mass is the harmonic mean over directions.", "The distance to the next band is the least at one k-point, among the states within 0.1 eV of the edge.", "Coordinates of k are in the reciprocal axes of the conventional cell.", "The remaining notes are on the crystal's structure and ground state.", "The gap of an oxide of Zn, Cd, In or tetravalent Sn in r²SCAN is often half the real one."], "caution": "Some of these results are doubtful; see the notes after them.", "values": {"electron_mass_mₑ": 1.3, "electron_masses_by_direction_mₑ": {"in the ab plane": 0.98, "along c": 4.0}, "electron_density_of_states_mass_mₑ": 2.3, "effective_density_of_conduction_states_at_300_K_per_cm3": 8.8e+19, "conduction_bottom_at": "A", "distance_to_the_next_conduction_band_eV": 0.0, "hole_mass_mₑ": 5.9, "hole_masses_by_direction_mₑ": {"in the ab plane": 9.5, "along c": 3.3}, "hole_density_of_states_mass_mₑ": 16, "effective_density_of_valence_states_at_300_K_per_cm3": 1.6e+21, "valence_top_at": "near k = (0, 0, 0.33)", "distance_to_the_next_valence_band_eV": 0.0}, "structure": {"cell": {"a": 6.024, "c": 8.437}, "sites": [["Zn", "4a", 0, 0.2352, 0], ["Zn", "4c", 0.2516, 0.2516, 0.375], ["Pd", "4b", 0.5, 0.2481, 0], ["O", "8d", 0.0186, 0.2616, 0.7541], ["O", "8d", 0.2563, 0.4802, 0.9874]], "relaxed_in": "r²SCAN", "starting_structure": "a calculated one from the Alexandria database"}, "ground_state": {"method": "r²SCAN", "program": "dft", "energy_above_hull_meV_per_atom": 0, "magnetic_order": "none"}, "notes_on_the_results": {"notes": ["Two bands meet at the conduction bottom, to within 5 meV.", "HSE06 puts the valence top at R, so the holes' masses may differ from these.", "The gap of these bands, 1.60 eV, is well under HSE06's with spin–orbit coupling, 2.87, so their edges may be other states than the real ones, or have other shapes."], "on_the_method": {"known_error": "We have no test on bands as narrow as its holes', whose masses depend strongly on the functional, and whose real carriers often hop as small polarons."}}, "run_times": {"this_property": ["r²SCAN single point with band energies, 5 runs (28 atoms, 36 k-points): from 12 s (bands at 30 k-points) to 82 s (bands at 320 k-points) on 16 vCPUs (AMD EPYC), summing to 4.7 min.", "r²SCAN single point with band energies (28 atoms, 36 k-points, bands at 2 k-points): 25 s on 4 vCPUs (AMD EPYC).", "BoltzTraP2, band interpolation and Boltzmann transport (28 atoms, 12 bands, 452 irreducible k-points): 7 s on 4 vCPUs (AMD EPYC).", "Together these used 77 vCPU-minutes."]}}